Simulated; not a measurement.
{"formula": "PrRuGe", "space_group": "P4/nmm", "property": "Mössbauer parameters", "of": {"nucleus": "99Ru"}, "method": {"name": "r²SCAN", "program": "our DFT code", "known_error": "In our tests its isomer shifts missed 11 measured ones by 0.06 mm/s on average, of a range of 1.9."}, "notes": ["The parameters are for atoms at rest. Velocities are for the γ ray of 89.4 keV. The coupling is eQVzz, for the excited level's tabulated quadrupole moment Q of +231 mb (Stone, IAEA, INDC(NDS)-0833, 2021).", "The isomer shift is against Ru metal, from the density at the nucleus by a straight line that is fitted to the measured shifts of 11 sites. Four of those are complex ions, which we calculated in salts of our own choice. We haven't compared this nucleus's calculated couplings with measured ones. Any hyperfine field from the 4f moments of Pr is left out.", "The remaining notes are on the crystal's structure and ground state.", "Pr is calculated as trivalent, with its 4f electrons held in the core, so their moment and levels are left out. Its PAW file is pslibrary's, regenerated with an added f projector that was set by agreement with VASP."], "caution": "The crystal's structure or ground state is in some doubt; see the notes after the results.", "structure": {"origin_choice": 2, "cell": {"a": 4.312, "c": 6.959}, "sites": [["Pr", "2c", 0.25, 0.25, 0.3123], ["Ru", "2a", 0.75, 0.25, 0], ["Ge", "2c", 0.25, 0.25, 0.8144]], "relaxed_in": "r²SCAN", "starting_structure": "a calculated one from the Materials Project"}, "values": {"sites": {"Ru": {"isomer_shift_mm_per_s": -0.4, "quadrupole_coupling_mm_per_s": 0.24, "Vzz_1e21_V_per_m2": 3.07, "asymmetry": 0, "Vzz_axis": "along c"}}}, "ground_state": {"method": "r²SCAN", "program": "our DFT code", "energy_above_hull_meV_per_atom": 0, "magnetic_order_without_4f_moments": "none"}, "notes_on_the_results": {"notes": ["By Löwdin's projections, Ru's d orbitals hold 7.45 electrons, and dxy + dx²−y² − (dxz + dyz)/2 − dz² is −0.21, with z along the axis of Vzz. These counts move charge from anions to cations, so they compare only between sites with like neighbours, and to about 0.03 electron. A positive imbalance makes Vzz more positive, but uneven p orbitals, which aren't counted, often outweigh it.", "The remaining notes are on the crystal's structure and ground state.", "Learned potentials relaxed some other structures of this formula and put them higher, and DFT didn't calculate them, so one may still be lower."]}, "run_times": {"this_property": ["Our DFT code, r²SCAN single point with electric field gradients (6 atoms, 3,072 k-points): 10 s on 16 vCPUs (AMD EPYC).", "Our DFT code, r²SCAN single point with electric field gradients (6 atoms, 1,440 k-points): 32 s on 4 vCPUs (AMD EPYC).", "Our DFT code, r²SCAN single point (6 atoms, 640 k-points): 29 s on 4 vCPUs (AMD EPYC).", "Together these used 6.7 vCPU-minutes."]}}